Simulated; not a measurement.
{"formula": "CdCr2S4", "space_group": "Fd-3m", "property": "sound speeds, the Debye temperature, and rough estimates of the thermal conductivity", "method": {"name": "Christoffel's equation for sound, starting from the crystal as relaxed in LAK", "program": "VASP 6.6.1", "run_in": "LAK", "by_quantity": ["Debye temperature, longitudinal speed of sound, transverse speed of sound: LAK, from the elastic constants"], "in_general": "The elastic constants, from strained cells in the ground state's own method, give the speeds and the Debye temperature. Cahill's model gives the conductivity of a glass, and Slack's formula a rough one for the crystal, with no scattering calculated and the anharmonicity guessed from Poisson's ratio. In our test on 51 measured crystals, with r²SCAN's elastic constants, Slack's was typically off by a factor of 2.6, either way. The ground state's own program gives the stresses. Our own scripts fit the elastic constants to them, and apply the published formulas."}, "structure": {"origin_choice": 2, "cell": {"a": 10.425}, "sites": [["Cd", "8a", 0.125, 0.125, 0.125], ["Cr", "16d", 0.5, 0.5, 0.5], ["S", "32e", 0.2653, 0.2653, 0.2653]], "relaxed_in": "LAK", "starting_structure": "a measured one from the Crystallography Open Database"}, "values": {"longitudinal_sound_speed_of_a_polycrystal_in_km/s": 5.68, "shear_sound_speed_of_a_polycrystal_in_km/s": 2.91, "Debye_mean_of_the_sound_speeds_in_km/s": 3.22, "highest_sound_speed_in_any_direction_in_km/s": 6.07, "lowest_sound_speed_in_any_direction_in_km/s": 2.26, "acoustic_impedance_of_a_polycrystal_in_MRayl": 22.9, "Debye_temperature_from_the_elastic_constants_in_K": 352, "least_lattice_thermal_conductivity_at_300_K_by_Cahill's_model_in_W/(m_K)": 0.78, "lattice_thermal_conductivity_at_300_K_by_Slack's_formula_in_W/(m_K)": 2.8}, "notes_on_the_results": {"notes": ["Sound, from the elastic constants by VASP's LAK: in a polycrystal 5.68 km/s lengthwise and 2.91 in shear, from a bulk modulus of 84.6 GPa, a shear modulus of 34.2 GPa and a density of 4.04 g/cm³. Its acoustic impedance is 22.9 MRayl.", "The three waves' speeds in km/s are 5.27, 3.45 and 3.45 along a. Over all directions they range from 2.26 to 6.07.", "Debye temperature: 352 K, from a mean speed of 3.22 km/s, which is over the single crystal's directions and weights the slowest waves most.", "Cahill's model gives 0.78 W/(m K) at 300 K for the conductivity that its lattice would have as a glass, which is roughly the least that it could have.", "Slack's formula gives 2.8 W/(m K) at 300 K, for 14 atoms in the primitive cell and a Grüneisen parameter of 1.92, which is only guessed from Poisson's ratio, 0.32. No scattering of phonons was calculated."]}, "run_times": {"this_calculation": ["The learned potential PET-OMat, finite-difference Hessian to precondition DFT's relaxation, 3 runs (14 atoms): 11 to 12 s each on 4 vCPUs (AMD EPYC), summing to 35 s.", "VASP, LAK relaxation in a fixed cell for the elastic constants, 3 runs (14 atoms, 4×4×4 k-mesh, spin-polarised): from 4.7 min (1 step) to 22 min (5 steps) on 16 vCPUs (AMD EPYC), summing to 44 min.", "Together these used 12 vCPU-hours."]}}